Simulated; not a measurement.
{"formula": "C10H13BrN2O4", "space_group": "P2_1", "property": "refractive index and optical absorption", "method": {"name": "r²SCAN+rVV10 by independent particles, moved to HSE06's gap, without excitons, local fields, phonons or spin–orbit coupling", "program": "dft", "known_error": "In our tests on three crystals of molecules or rare-gas atoms the refractive index was 6 to 9% too high, partly because their relaxed cells are denser than the measured ones."}, "notes": ["Local fields, which are strong in a molecule or a molecular ion, would lower the index most along its bonds, and can halve the birefringence, though they hardly changed a carbonate's.", "The onsets rest on HSE06's gap, which is too narrow in such crystals, and leave out excitons, which lower a real edge and so take back much of that error, or reverse it. In our two tests, that gap lay 0.3 and 0.4 eV above the measured edge of absorption.", "The remaining notes are on the crystal's structure and ground state.", "In a crystal of molecules, the gap in r²SCAN+rVV10 was typically 35 to 45% narrower than by G₀W₀ in our tests."], "caution": "Some of these results are doubtful; see the notes after them.", "values": {"refractive_index_at_long_wavelengths": 1.73, "electronic_permittivity": 2.99, "refractive_index_at_589_nm": 1.78, "refractive_index_at_589_nm_by_polarisation": {"at 32° from a": 1.67, "along b": 1.72, "at 25° from c": 1.94}, "birefringence_at_long_wavelengths": 0.216, "birefringence_at_589_nm": 0.273, "abbe_number": 17, "onset_of_direct_absorption_at_1_per_μm_eV": 3.33, "onset_above_band_gap_eV": 0.21, "onset_of_direct_absorption_at_10_per_μm_eV": 4.04, "direct_absorption_at_589_nm_per_μm": 0, "efficiency_of_an_ideal_solar_cell_0.5_μm_thick_by_direct_absorption_percent": 2.1}, "structure": {"cell": {"a": 4.772, "b": 8.355, "c": 15.14, "beta": 97.56}, "sites": [["C", "2a", 0.0147, 0, 0.2912], ["C", "2a", 0.0127, 0.5936, 0.5592], ["C", "2a", 0.0668, 0.5911, 0.8688], ["C", "2a", 0.1024, 0.1038, 0.3617], ["C", "2a", 0.0988, 0.7678, 0.8495], ["C", "2a", 0.1379, 0.0115, 0.2054], ["C", "2a", 0.1916, 0.3847, 0.6992], ["C", "2a", 0.2182, 0.4784, 0.5519], ["C", "2a", 0.3107, 0.3733, 0.6209], ["C", "2a", 0.3231, 0.9514, 0.7644], ["H", "2a", 0.052, 0.172, 0.4965], ["H", "2a", 0.1211, 0.5928, 0.0065], ["H", "2a", 0.1304, 0.9621, 0.0373], ["H", "2a", 0.1829, 0.8914, 0.1821], ["H", "2a", 0.1204, 0.994, 0.7311], ["H", "2a", 0.1961, 0.1576, 0.0358], ["H", "2a", 0.2643, 0.1924, 0.3547], ["H", "2a", 0.2601, 0.3046, 0.7543], ["H", "2a", 0.271, 0.5308, 0.8747], ["H", "2a", 0.3364, 0.0785, 0.2147], ["H", "2a", 0.3981, 0.0274, 0.821], ["H", "2a", 0.4713, 0.285, 0.6125], ["H", "2a", 0.4769, 0.9446, 0.7177], ["O", "2a", 0.0456, 0.3716, 0.1238], ["O", "2a", 0.2471, 0.5556, 0.407], ["O", "2a", 0.2918, 0.7889, 0.7951], ["O", "2a", 0.4744, 0.8668, 0.5363], ["N", "2a", 0.0418, 0.0735, 0.0446], ["N", "2a", 0.3385, 0.4664, 0.4687], ["Br", "2a", 0.4974, 0.7677, 0.0533]], "relaxed_in": "r²SCAN+rVV10", "starting_structure": "a measured one from the Crystallography Open Database"}, "ground_state": {"method": "r²SCAN+rVV10", "program": "dft", "energy_above_hull_meV_per_atom": 299, "magnetic_order": "none"}, "notes_on_the_results": {"notes": ["Every transition is moved up by 0.87 eV, which makes the least direct gap 3.12 eV, as in HSE06. That is also its band gap.", "The transition across r²SCAN+rVV10's least direct gap, at Γ, is forbidden or nearly so: its Kane energy 2|p|²/m is under 0.01 eV. No transition at that point up to 3.0 eV higher has a mean Kane energy of 1 eV.", "Some polarisation reaches 1 per μm at 3.30 eV, and at 4.11 eV all of them do, a spread of 0.81 eV. The first polarisation lies at 22° from c and the last at 25° from a, 86° apart.", "Up to 10 eV, the mean ε₂, smoothed by 0.1 eV, has 6 peaks, of which the lowest in energy and the most prominent are 2.7 at 4.3 eV, 2.1 at 5.5 eV, 2.2 at 6.2 eV and 1.5 at 7.9 eV.", "Sunlight (AM1.5G) offers 1.3 mA/cm² above the band gap of 3.12 eV, of which a film 500 nm thick on a mirror, with no reflection at its front, absorbs 0.8. With only the radiative loss of a perfect absorber with that gap, a film's efficiency would be 2.1%.", "Spin–orbit coupling, which is left out, narrows the band gap by 0.08 eV, and may move the onsets by as much.", "The remaining notes are on the crystal's structure and ground state.", "Its volume ends 7% smaller than in the measured structure from which it began. The calculation leaves out thermal and zero-point expansion."]}, "run_times": {"this_property": ["HSE06 single point with band energies (60 atoms, 20 k-points, bands at 6 k-points): 1.7 min on 32 vCPUs (Intel Xeon).", "r²SCAN+rVV10 single point with independent-particle optics (60 atoms, 36 k-points, 18-point k-mesh for the optics, 239 bands, k·p interpolation between the k-points): 29 s on 16 vCPUs (AMD EPYC).", "r²SCAN+rVV10 single point with independent-particle optics (60 atoms, 36 k-points, 1 k-point for the optics, 78 empty bands): 35 s on 16 vCPUs (AMD EPYC).", "Together these used 71 vCPU-minutes."]}}